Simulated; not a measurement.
{"formula": "MnFe3Al2", "space_group": "Cmmm", "property": "orbital make-up of the electronic states", "method": {"name": "r²SCAN, with Löwdin's projections of the states", "program": "our DFT code", "known_error": "In our tests on 61 crystals, our DFT code and VASP agreed within 0.05 eV on a centre and 1 point on a share nine times in ten, but another choice of orbitals often changes a share by 10 to 60% of itself, and typically moves a centre by 0.1 eV, or by 0.3 for an early metal's d and 0.7 for a metal's p."}, "notes": ["Our DFT code projects the states on free atoms' orbitals, made orthogonal by Löwdin's method, and our own script averages over energy, so counts and shares are approximate.", "A shell's centre is the mean energy of the middle 80% of its filled states, over all its element's atoms, and its marks are the means around their 10% and 90% points. Its count includes its share of the bonds, so a formally empty shell has one too.", "Energies are from the Fermi level, and states are counted down to −12 eV, or −17 for Al 3p. A shell may have gaps between its marks, so its centre is a mean and needn't be a level. Weight in a distant band can pull a mark far out, and the centre too.", "Densities of states are of both spins, and are converged to about 5%, except beside narrow peaks and in dips. Those at the Fermi level are averaged over about 0.1 eV, so beside a steep edge they take in its tail.", "The rest of the states lies in shells that aren't named, such as most elements' outer s, or in no orbital, as between the atoms. Most metals' empty p shells aren't projected on, so their neighbours' counts and shares take in part of that weight.", "The remaining notes are on the crystal's structure and ground state.", "r²SCAN puts the magnetic metals Cr, Fe and Co too low in energy beside many of their compounds, so one that has been made can seem unstable, most of all where that element is among its competing phases.", "r²SCAN can give a metal moments that are too large, or that the real one lacks, and can choose the wrong order."], "caution": "The crystal's structure or ground state is in some doubt; see the notes after the results.", "values": {"filled_shells": {"Mn 3d": {"electrons_per_atom": 5.8, "centre_eV": -2.26, "lower_mark_eV": -4.3, "upper_mark_eV": -0.8}, "Fe 3d": {"electrons_per_atom": 6.8, "centre_eV": -2.61, "lower_mark_eV": -4.5, "upper_mark_eV": -0.9}, "Al 3p": {"electrons_per_atom": 2.5, "centre_eV": -3.96, "lower_mark_eV": -7.4, "upper_mark_eV": -1.2}}, "states_at_the_fermi_level_per_eV_per_atom": 0.47, "mean_states_per_eV_per_atom_in_ranges_from_the_fermi_level": {"−1.5 to 0 eV": 0.83, "−0.3 to 0 eV": 0.49, "0 to 0.3 eV": 0.47, "0 to 1.5 eV": 0.66}, "shares_at_the_fermi_level_percent": {"Fe 3d": 59, "Mn 3d": 17, "Al 3p": 14, "the rest": 10}, "states_at_the_fermi_level_per_eV_per_atom_of_its_element": {"Mn 3d": 0.49, "Fe 3d": 0.55, "Al 3p": 0.2}}, "structure": {"cell": {"a": 3.451, "b": 11.605, "c": 3.796}, "sites": [["Mn", "2a", 0, 0, 0], ["Fe", "2c", 0.5, 0, 0.5], ["Fe", "4j", 0, 0.1669, 0.5], ["Al", "4i", 0, 0.3385, 0]], "relaxed_in": "r²SCAN", "starting_structure": "a calculated one from the Alexandria database"}, "ground_state": {"method": "r²SCAN", "program": "our DFT code", "energy_above_hull_meV_per_atom": 66, "magnetic_order": "ferromagnetic"}, "notes_on_the_results": {"notes": ["Within 1.5 eV of the Fermi level the density of states, per eV and atom and averaged over about 0.1 eV, is highest (1.25) at the lower end of that range. Within 1.5 eV of the Fermi level it is lowest (0.46) at +0.05 eV.", "The remaining notes are on the crystal's structure and ground state.", "The crystal's relaxation moved far from the starting structure."]}, "run_times": {"this_property": ["Our DFT code, r²SCAN single point with density of states (6 atoms, 1,089 k-points, 6,800-point k-mesh for the density of states, spin-polarised): 38 s on 16 vCPUs (AMD EPYC)."]}}